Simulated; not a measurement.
{"formula": "CuSnGeTe3", "space_group": "P2_1/m", "property": "relaxed structure and formation energy", "method": {"name": "r²SCAN+rVV10", "program": "dft"}, "notes": ["A learned potential took the relaxation's first steps, and DFT finished it. No distortion of lower symmetry was looked for, except any that an order of spins or orbitals brings, so the crystal may be unstable against one.", "The values with spin–orbit coupling rest on a further run, with no atom moved. All the others leave it out.", "The hull is built from a list of measured and predicted phases of these elements, in the same method. Most of those were relaxed by a learned potential and then loosely by DFT, which in a few left the potential's cell as it was.", "In our tests the cohesive energies of 22 transition metals missed by 0.4 eV per atom on average, and a compound carries its elements' errors in proportion.", "The states at the Fermi level are averaged over about 0.1 eV.", "A label such as Te1 counts that element's sites, in the structure's order.", "The formation energy is relative to fcc Cu, grey Sn, diamond Ge and trigonal Te.", "Our list of phases has no other structure of this formula, so none was compared."], "structure": {"cell": {"a": 8.607, "b": 4.212, "c": 9.222, "beta": 103.43}, "sites": [["Cu", "2e", 0.0736, 0.25, 0.0314], ["Sn", "2e", 0.174, 0.25, 0.6909], ["Ge", "2e", 0.6586, 0.25, 0.6443], ["Te", "2e", 0.1075, 0.25, 0.3581], ["Te", "2e", 0.5659, 0.25, 0.3192], ["Te", "2e", 0.758, 0.25, 0.9677]], "relaxed_in": "r²SCAN+rVV10", "before_relaxation": {"source": "a calculated one from the Alexandria database", "space_group": "P2_1/m", "cell": {"a": 8.865, "b": 4.218, "c": 9.368, "beta": 104.51}, "sites": [["Cu", "2e", 0.0727, 0.25, 0.044], ["Sn", "2e", 0.1709, 0.25, 0.6895], ["Ge", "2e", 0.655, 0.25, 0.6456], ["Te", "2e", 0.1032, 0.25, 0.3536], ["Te", "2e", 0.563, 0.25, 0.3248], ["Te", "2e", 0.7635, 0.25, 0.9749]]}}, "values": {"formation_energy_eV_per_atom": -0.083, "energy_above_hull_meV_per_atom": 79, "cohesive_energy_eV_per_atom": 3.28, "band_gap_eV": 0.0, "states_at_fermi_level_per_eV_per_atom": 0.47, "unenhanced_sommerfeld_coefficient_mJ_per_K2_per_mol_of_atoms": 1.12, "density_g_per_cm3": 6.51, "volume_Å3_per_atom": 27.1, "magnetic_order": "none", "formation_energy_with_spin_orbit_eV_per_atom": -0.078, "band_gap_with_spin_orbit_eV": 0.0, "states_at_fermi_level_with_spin_orbit_per_eV_per_atom": 0.47, "dimensions_of_bonding": 3, "is_polar": false, "nearest_neighbours_Å": {"Cu–Cu": 2.46, "Cu–Te": 2.56, "Ge–Te": 2.91, "Sn–Te": 2.99}, "neighbours": {"Cu": "2 Cu at 2.46 Å, 4 Te (2 at 2.56, 1 at 2.64 and 1 at 2.96 Å) and 1 Sn at 3.44 Å [CuTe₄, with angles of 94, 95, 111 and 124°]", "Sn": "5 Te (1 at 2.99, 2 at 3.09 and 2 at 3.16 Å) and 1 Cu at 3.44 Å [2 more Te at 3.72 Å]", "Ge": "6 Te (1 at 2.91, 3 at 2.92 and 2 at 2.93 Å) [GeTe₆ octahedron, angles 86 to 95°]", "Te1": "2 Ge at 2.92 Å, 1 Cu at 2.96 Å and 3 Sn (1 at 2.99 and 2 at 3.16 Å)", "Te2": "3 Ge (1 at 2.92 and 2 at 2.93 Å) and 2 Sn at 3.09 Å", "Te3": "3 Cu (2 at 2.56 and 1 at 2.64 Å) and 1 Ge at 2.91 Å"}, "shortest_distances_of_other_pairs_Å": {"Cu–Ge": 3.94, "Ge–Ge": 3.95}, "lowest_mixture_of_other_formulas": [{"formula": "Cu3GeTe4", "space_group": "I-42m", "share_of_atoms": 0.444, "formation_energy_eV_per_atom": -0.117, "structure_is_by_analogy": true}, {"formula": "SnTe", "space_group": "Fm-3m", "share_of_atoms": 0.333, "formation_energy_eV_per_atom": -0.283, "structure_is_from": "the Materials Project"}, {"formula": "GeTe", "space_group": "R-3m", "share_of_atoms": 0.222, "formation_energy_eV_per_atom": -0.069, "structure_is_from": "Alexandria"}], "energy_above_that_mixture_meV_per_atom": 79}, "notes_on_the_results": {"notes": ["Through its 4 Te, Cu shares edges with 2 Cu and 2 Ge, and corners with 2 Cu (Cu–Te–Cu 111°), 3 Sn and 1 Ge. Through its 5 Te, Sn shares edges with 4 Sn and 4 Ge, and corners with 3 Cu and 4 Ge. Through its 6 Te, Ge shares edges with 2 Cu, 4 Sn and 4 Ge, and corners with 1 Cu and 4 Sn.", "No lower state came from starting with parallel or opposed spins."], "on_the_method": {"known_error": "On compounds with a large volume per atom in our tests, it missed measured formation enthalpies by 0.06 eV per atom and volumes by 1.7% on average. Its competing phases and elements may have used any of our builds. Put on one zero, their energies agreed within 0.13 meV per atom in nine of ten, but about one magnetic run in fifty ended in another state."}}, "run_times": {"relaxation_and_ground_state": ["The learned potential PET-MAD, first guess at the structure, which DFT may not use (12 atoms): 13 s on 4 vCPUs (Intel Xeon).", "r²SCAN+rVV10 single point (12 atoms, 30 k-points, spin-polarised): 25 s on 4 vCPUs (Intel Xeon).", "r²SCAN+rVV10 single point, 13 runs: from 5 s (12 atoms, 100 k-points, light settings) to 67 s (24 atoms, 60 k-points, spin-polarised, light settings) on 16 vCPUs (Intel Xeon), summing to 3.8 min.", "r²SCAN+rVV10 relaxation, 2 runs (12 atoms): 58 s (120 k-points, 11 steps) and 59 s (294 k-points, 7 steps) on 16 vCPUs (Intel Xeon).", "r²SCAN+rVV10 single point with band energies (12 atoms, 150 k-points, bands at 210 k-points): 19 s on 16 vCPUs (Intel Xeon).", "r²SCAN+rVV10 single point with density of states (12 atoms, 70 k-points, 560-point k-mesh for the density of states): 14 s on 16 vCPUs (Intel Xeon).", "r²SCAN+rVV10+SOC single point with density of states (12 atoms, 70 k-points, 560-point k-mesh for the density of states): 76 s on 16 vCPUs (Intel Xeon).", "Together these used 2.0 vCPU-hours."]}}